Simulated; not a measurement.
{"formula": "HgIn2Te4", "space_group": "I-42m", "property": "the electronic and static permittivities, Born charges and optical vibrations at Γ", "method": {"name": "a repeat of the dielectric response, starting from the crystal as relaxed in r²SCAN+rVV10", "program": "VASP 6.6.1; our DFT code", "the_first_calculation_was_run_in": "r²SCAN+rVV10", "as_run": ["The electronic permittivity wasn't repeated. In r²SCAN+rVV10 the least direct gap is only 0.86 eV, and under 1 eV VASP's response needs more k-points than we give it time for. The ions' part of the permittivity wasn't repeated."], "the_first_calculation_in_general": "Perturbation theory gives the electronic permittivity and, except in most magnets, the Born charges. Where it can't take the ground state's functional, another stands in. Harmonic vibrations give the ions' part. Against measurements, r²SCAN's electronic permittivity was typically 5% off (HSE06's 2%), at worst 31% high or 66% low, and the top frequency 3%. Across 120 crystals, r²SCAN's static permittivity was typically 4% off below 20, and 21% above. Our DFT code gives the electrons' response and force constants. A repeat uses VASP. Our own scripts take slopes where runs give only forces or Berry phases, impose symmetry and sum rules, find the modes, and apply Gonze and Lee's formulas.", "caveats": ["Two orderings of Hg and In have been reported. This is the one in I-42m, and the one in I-4 is calculated apart."]}, "notes": ["VASP calculated the vibrations at Γ from displacements in r²SCAN+rVV10, for the crystal as our DFT code relaxed it."], "caution": "Some of these results are doubtful; see the notes after them.", "values": {"lowest_optical_vibration_at_Γ_in_cm⁻¹": 36, "highest_vibration_at_Γ_without_the_longitudinal_shift_in_cm⁻¹": 178}, "structure": {"cell": {"a": 6.217, "c": 12.663}, "sites": [["Hg", "2a", 0, 0, 0], ["In", "4d", 0, 0.5, 0.25], ["Te", "8i", 0.2794, 0.2794, 0.1131]], "relaxed_in": "r²SCAN+rVV10", "starting_structure": "a guess, made by ordering Hg and In as in a defect stannite, in the cell of an entry of the Crystallography Open Database"}, "notes_on_the_results": {"notes": ["The electronic permittivity wasn't repeated. In r²SCAN+rVV10 the least direct gap is only 0.86 eV, and under 1 eV VASP's response needs more k-points than we give it time for. The ions' part of the permittivity wasn't repeated.", "The Born charges weren't repeated either, so only the lowest and highest transverse frequencies count as repeated.", "Optical vibrations at Γ in cm⁻¹, each with the element that has the largest share of its kinetic energy: 36 (×2, 40% Hg), 45 (65% Hg), 55 (55% In), 63 (×2, 60% Te), 99 (100% Te), 118 (×2, 58% Te), 119 (87% Te), 129 (100% Te), 130 (100% Te), 156 (×2, 53% Te), 158 (×2, 61% In), 174 (55% Te), 178 (72% In). In a polar crystal these are the transverse frequencies."]}, "run_times": {"this_calculation": ["Our DFT code, r²SCAN+rVV10 finite-difference Γ-point phonons with their ground state (7 atoms, 392 k-points): 3.2 min on 16 vCPUs (Intel Xeon)."]}}